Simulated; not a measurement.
{"formula": "Sn5BiSb4", "space_group": "I4/mmm", "property": "Mössbauer parameters", "of": {"nucleus": "121Sb"}, "method": {"name": "r²SCAN+rVV10", "program": "dft", "known_error": "In our tests its isomer shifts missed 16 measured ones by 0.5 mm/s on average, and its quadrupole couplings missed 83 measured ones of various elements, three of them Sb's, by 10% in the median."}, "notes": ["The parameters are for atoms at rest. Velocities are for the γ ray of 37.13 keV. The coupling is eQVzz, for the ground level's tabulated quadrupole moment Q of −543 mb (Stone, IAEA, INDC(NDS)-0833, 2021). A site's number counts its element's sites in the structure's order.", "The isomer shift is against InSb, from the density at the nucleus by a straight line that is fitted to the measured shifts of 16 sites. In our tests that line put InSb itself at +0.47 mm/s, and not at zero. How well it ranks similar crystals hasn't been tested.", "Spin–orbit coupling is left out, which can move the gradients at and beside Sn, Bi and Sb. In our tests it moved some heavy elements' by next to nothing, and Bi's in Bi₂Se₃ by over half."], "caution": "Some of these results are doubtful; see the notes after them.", "structure": {"cell": {"a": 4.35, "c": 30.586}, "sites": [["Sn", "2a", 0, 0, 0], ["Sn", "4e", 0, 0, 0.1996], ["Sn", "4e", 0, 0, 0.3977], ["Bi", "2b", 0, 0, 0.5], ["Sb", "4e", 0, 0, 0.1003], ["Sb", "4e", 0, 0, 0.2993]], "relaxed_in": "r²SCAN+rVV10", "starting_structure": "a calculated one from the Alexandria database"}, "values": {"sites": {"Sb1": {"isomer_shift_mm_per_s": -1.4, "quadrupole_coupling_mm_per_s": -0.06}, "Sb2": {"isomer_shift_mm_per_s": -1.36, "quadrupole_coupling_mm_per_s": -0.42, "Vzz_1e21_V_per_m2": 0.96, "asymmetry": 0, "Vzz_axis": "along c (towards a neighbouring Sn)"}}, "mean_isomer_shift_mm_per_s": -1.38}, "ground_state": {"method": "r²SCAN+rVV10", "program": "dft", "energy_above_hull_meV_per_atom": 23, "magnetic_order": "none"}, "notes_on_the_results": {"notes": ["At Sb1, a coarser mesh of k-points changes the quadrupole coupling by 0.06 mm/s.", "So its gradient, in 10²¹ V/m², isn't given as a value: Vzz = +0.127 along c (towards a neighbouring Sn) and η = 0.", "At Sb2, a coarser mesh of k-points changes the quadrupole coupling by 0.07 mm/s.", "By Löwdin's projections, Sb1's valence shell holds 1.67 s and 3.34 p electrons, of which the p orbital along the axis of Vzz holds 1.10 electrons, and the two across it 1.12 each on average; Sb2's valence shell holds 1.66 s and 3.34 p electrons, of which the p orbital along the axis of Vzz holds 1.09 electrons, and the two across it 1.12 each on average. These counts move charge from anions to cations, so they compare only between sites with like neighbours, and to about 0.03 electron. In our tests an imbalance of under 0.2 electron followed the gradient poorly. In a few test crystals an s electron was worth about −19 mm/s of shift, and a p electron +1."]}, "run_times": {"this_property": ["r²SCAN+rVV10 single point with electric field gradients, 2 runs (10 atoms): 7 s (675 k-points) and 16 s (1,600 k-points) on 16 vCPUs (AMD EPYC).", "r²SCAN+rVV10 single point (10 atoms, 324 k-points): 32 s on 4 vCPUs (AMD EPYC).", "Together these used 8.3 vCPU-minutes."]}}